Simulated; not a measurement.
{"formula": "MgIr5", "space_group": "R32", "property": "Mössbauer parameters", "of": {"nucleus": "193Ir"}, "method": {"name": "r²SCAN", "program": "dft", "known_error": "These runs use's own PAW data, which differ from the ground state's."}, "notes": ["Spin–orbit coupling is left out, which can move the gradients at and beside Ir. In our tests it moved some heavy elements' by next to nothing, and Bi's in Bi₂Se₃ by over half.", "Where the asymmetry is near 1, the signs and Vzz's axis say little."], "structure": {"cell": {"a": 4.76, "c": 13.159}, "sites": [["Mg", "3a", 0, 0, 0], ["Ir", "6c", 0, 0, 0.329], ["Ir", "9e", 0.3314, 0, 0.5]], "relaxed_in": "r²SCAN", "starting_structure": "a calculated one from the Alexandria database"}, "values": {"sites": {"Ir1": {"isomer_shift_mm_per_s": 0.21, "quadrupole_splitting_mm_per_s": -0.11, "Vzz_1e21_V_per_m2": -0.71, "asymmetry": 0, "Vzz_axis": "along c"}, "Ir2": {"isomer_shift_mm_per_s": 0.15, "quadrupole_splitting_mm_per_s": -0.64, "Vzz_1e21_V_per_m2": -3.67, "asymmetry": 0.95, "Vzz_axis": "at 34° to its shortest bond (to Ir)"}}, "mean_isomer_shift_mm_per_s": 0.18}, "ground_state": {"method": "r²SCAN", "program": "dft", "energy_above_hull_meV_per_atom": 95, "magnetic_order": "none"}, "notes_on_the_results": {"notes": ["The parameters are for atoms at rest. Velocities are for the γ ray of 73 keV. The splitting has the sign of eQVzz, for the ground level's tabulated quadrupole moment Q of +751 mb (Stone, IAEA, INDC(NDS)-0833, 2021). A site's number counts its element's sites in the structure's order.", "By Löwdin's projections in the DFT code, Ir1's d orbitals hold 7.99 electrons, and dxy + dx²−y² − (dxz + dyz)/2 − dz² is +0.24, with z along the axis of Vzz; Ir2's d orbitals hold 7.97 electrons, and dxy + dx²−y² − (dxz + dyz)/2 − dz² is +0.15, with z along the axis of Vzz. These counts move charge from anions to cations, so they compare only between sites with like neighbours, and to about 0.03 electron. A positive imbalance makes Vzz more positive, but uneven p orbitals, which aren't counted, often outweigh it.", "The isomer shift is against Ir metal, from the density at the nucleus by a straight line that is fitted to the measured shifts of 7 sites. So few sites make the known error itself unsure, and five of them are complex ions, which we calculated in salts of our own choice."]}, "run_times": {"this_property": ["r²SCAN single point with electric field gradients (6 atoms, 17×17×17 k-mesh): 35 s on 4 vCPUs (AMD EPYC).", "r²SCAN single point with electric field gradients on a coarser k-mesh as a check (6 atoms, 2,646 k-points): 40 s on 4 vCPUs (Intel Xeon).", "r²SCAN single point (6 atoms, 11×11×11 k-mesh): 39 s on 4 vCPUs (Intel Xeon).", "Together these used 7.6 vCPU-minutes."]}}